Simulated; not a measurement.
{"formula": "AsI3", "space_group": "R-3", "property": "relaxed structure and ground state", "method": {"name": "RPBE", "program": "dft", "in_general": "The crystal is relaxed with density functional theory in a plane-wave PAW code, using RPBE, a GGA functional, with spin. DFT starts from a learned potential's guess (PET-MAD or PET-OMat) where that lies near the starting structure, and from the starting structure too where the guess goes far. A few collinear magnetic orders are tried wherever a moment survives, and the relaxation keeps the starting symmetry unless such an order lowers it. All this is at 0 K, for perfectly ordered crystals, without zero-point energy, spin–orbit coupling, a Hubbard U or long-range dispersion forces.", "caveats": ["Spin–orbit coupling, which is left out, may narrow this gap. In our tests on 207 iodides, pooled over methods from PBE and r²SCAN to hybrids and G₀W₀, it took 0.2 eV off the gap in the median, and up to 0.5."]}, "caution": "Some of these results are doubtful; see the notes after them.", "values": {"volume_Å3_per_atom": 79.03, "density_g_per_cm3": 2.39, "formation_energy_eV_per_atom": -0.232, "band_gap_eV": 2.49, "least_direct_gap_eV": 2.51, "magnetic_order": "none"}, "structure": {"cell": {"a": 8.597, "c": 29.632}, "sites": [["As", "6c", 0, 0, 0.2126], ["I", "18f", 0.0008, 0.2739, 0.7494]], "relaxed_in": "RPBE", "starting_structure": "a measured one from the Crystallography Open Database", "before_relaxation": {"space_group": "R-3", "cell": {"a": 7.208, "c": 21.436}, "sites": [["As", "6c", 0, 0, 0.1985], ["I", "18f", 0, 0.3182, 0.7489]]}}, "measured": ["Measured at an unlisted temperature: a = 7.208 Å and c = 21.436 Å (Trotter, Zeitschrift für Kristallographie 121, 81, 1965; COD 9008097). The relaxed volume is 96.6% larger. In the measured cell, the relaxed fractional coordinates put every atom within 0.33 Å of its measured place."], "notes_on_the_results": {"notes": ["Relaxed AsI₃: space group R-3, 8 atoms in the primitive cell, 79.03 Å³ per atom, 2.39 g/cm³", "Neighbours: As has 3 I at 2.61 Å [AsI₃ trigonal pyramid]. I has 1 As at 2.61 Å.", "The strongest bonds, judged by their lengths, form separate AsI₃ groups, and the shortest contact between those is As–I at 4.97 Å.", "DFT ends in this structure from a learned potential's guess, which lay near the starting structure.", "Formation energy: −0.232 eV per atom, from grey As (space group R-3m) and solid I₂ (space group Cmce).", "Magnetism: no moments survive from a start with parallel spins.", "Band gap (RPBE): 2.49 eV, indirect, from the zone-boundary point k = (0, 0, 1.5) to Γ. The least direct gap is 2.51 eV, at the zone-boundary point k = (0, 0, 1.5). Spin–orbit coupling, which is left out, may narrow this gap. In our tests on 207 iodides, pooled over methods from PBE and r²SCAN to hybrids and G₀W₀, it took 0.2 eV off the gap in the median, and up to 0.5. Here k is in the reciprocal axes of the conventional cell."], "on_the_method": {"caveats": ["Its layers, chains or molecules are all but unbound in this functional, so its volume probably depends on where the relaxation stopped."]}}, "run_times": {"this_calculation": ["RPBE single point (8 atoms, 32 k-points, spin-polarised): 11 s on 4 vCPUs (AMD EPYC).", "RPBE relaxation, 2 runs (8 atoms): 9 s (16 k-points, 2 steps) and 2.5 min (32 k-points, 29 steps) on 4 vCPUs (AMD EPYC).", "RPBE relaxation (8 atoms, 81 k-points, 2 steps): 7 s on 16 vCPUs (AMD EPYC).", "RPBE single point with band energies, 2 runs (8 atoms, 16 k-points): 6 s (bands at 6 k-points) and 15 s (bands at 35 k-points) on 4 vCPUs (AMD EPYC).", "Together these used 15 vCPU-minutes."]}}